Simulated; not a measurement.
{"formula": "NbNi9In2", "space_group": "P4/mmm", "property": "electric field gradients and quadrupole couplings", "method": {"name": "r²SCAN", "program": "our DFT code", "known_error": "In our tests on 74 crystals, none a known magnet or with a U, 83 quadrupole couplings lay typically 10% from the measured ones, but small ones can be far off, and in four salts with nearly degenerate d orbitals Fe's Mössbauer splittings were mostly 1.6 to 3 times too large."}, "notes": ["The gradients are for atoms at rest. Vzz is the tensor's principal value of largest size. A coupling is the size of eQVzz/h, for the isotope's tabulated quadrupole moment Q (Stone, IAEA, INDC(NDS)-0833, 2021). A site's number counts its element's sites in the structure's order.", "Spin–orbit coupling is left out, which can move the gradients at and beside In. In our tests it moved some heavy elements' by next to nothing, and Bi's in Bi₂Se₃ by over half.", "The gradient at Ni1, Ni2, Ni3 and Ni4 is less sure than the known error says. In our repeats of gradients over 0.3 × 10²¹ V/m² that passed our other checks, our DFT code's and VASP's sizes differed by over a quarter at 17 of 48 sites of Ni and 12 of 44 of Ir, against 4% of all others.", "The gradients are those of the magnetic state, whose order, uneven filling of the orbitals or slight distortion can give a site a gradient or an asymmetry that the structure's symmetry forbids. Where it makes a site's atoms differ, the largest is given. An NQR line leaves out the hyperfine field of that order, which would split it."], "caution": "Some of these results are doubtful; see the notes after them.", "values": {"sites": {"Nb": {"Vzz_1e21_V_per_m2": 1.75, "asymmetry": 0.0, "isotope": "93Nb", "quadrupole_coupling_size_MHz": 13.6, "highest_NQR_line_MHz": 2.26}, "Ni1": {"Vzz_1e21_V_per_m2": -4.24, "asymmetry": 0.0, "isotope": "61Ni", "quadrupole_coupling_size_MHz": 16.6, "highest_NQR_line_MHz": 8.3}, "Ni2": {"Vzz_1e21_V_per_m2": -1.53, "asymmetry": 0.05, "isotope": "61Ni", "quadrupole_coupling_size_MHz": 5.99, "highest_NQR_line_MHz": 3.0}, "Ni3": {"Vzz_1e21_V_per_m2": -1.76, "asymmetry": 0.0, "isotope": "61Ni", "quadrupole_coupling_size_MHz": 6.88, "highest_NQR_line_MHz": 3.44}, "Ni4": {"Vzz_1e21_V_per_m2": -3.14, "asymmetry": 0.21, "isotope": "61Ni", "quadrupole_coupling_size_MHz": 12.3, "highest_NQR_line_MHz": 6.2}, "In": {"Vzz_1e21_V_per_m2": 0.46, "asymmetry": 0.0, "Vzz_axis": "along c", "isotope": "115In", "quadrupole_coupling_size_MHz": 8.54, "highest_NQR_line_MHz": 1.42}}}, "structure": {"cell": {"a": 3.677, "c": 10.996}, "sites": [["Nb", "1a", 0, 0, 0], ["Ni", "1c", 0.5, 0.5, 0], ["Ni", "2e", 0, 0.5, 0.5], ["Ni", "2h", 0.5, 0.5, 0.3318], ["Ni", "4i", 0, 0.5, 0.1595], ["In", "2g", 0, 0, 0.3322]], "relaxed_in": "r²SCAN", "starting_structure": "a calculated one, made by putting other elements into a structure from the Materials Project or the Crystallography Open Database and relaxing it with the learned potential PET-OMat"}, "ground_state": {"method": "r²SCAN", "program": "our DFT code", "energy_above_hull_meV_per_atom": 19, "magnetic_order": "ferromagnetic", "kind_of_order_is_decided_in_this_method": false}, "notes_on_the_results": {"notes": ["At In, a coarser mesh of k-points changes the gradient by 6%.", "By Löwdin's projections, In's p orbital along the axis of Vzz holds 0.88 electrons, and the two across it 0.86 each on average. These counts move charge from anions to cations, so they compare only between sites with like neighbours, and to about 0.03 electron. In our tests an imbalance of under 0.2 electron followed the gradient poorly.", "At Nb, Ni1, Ni2, Ni3 and Ni4, a coarser mesh of k-points may change the gradient by up to a quarter, or by 0.04 × 10²¹ V/m² where it is small.", "The remaining notes are on the crystal's structure and ground state.", "The magnetic order is undecided, since the lowest states are too close to rank with confidence. DFT often gives a metal weak moments that the real one lacks, so this one's may not be real."]}, "run_times": {"this_property": ["Our DFT code, r²SCAN single point with electric field gradients, 2 runs (12 atoms, spin-polarised): 37 s (588 k-points) and 66 s (1,152 k-points) on 16 vCPUs (AMD EPYC).", "Our DFT code, r²SCAN single point (12 atoms, 784 k-points, spin-polarised): 46 s on 16 vCPUs (AMD EPYC).", "Together these used 40 vCPU-minutes."]}}